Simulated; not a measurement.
{"formula": "Pb2TbUS6", "space_group": "R3", "property": "band gap", "method": {"name": "HSE06, without phonons or spin–orbit coupling", "program": "our DFT code", "known_error": "We have no test on such magnets, and in our tests on four magnetic dioxides of actinides HSE06 missed the measured gap by 0.3 eV on average."}, "notes": ["Whether the gap is direct is judged in the zone of the magnetic cell, which is twice as large as the crystal's primitive cell and folds its bands.", "Real 4f levels can lie within the gap, and absorb light below it.", "Spin–orbit coupling, which is left out, splits a partly filled f shell, and may change this gap markedly.", "The remaining notes are on the crystal's structure and ground state.", "Tb is calculated as trivalent, with its 4f electrons held in the core, so their moment and levels are left out. Its PAW file is pslibrary's, regenerated with an added f projector that was set by agreement with VASP.", "A partly filled 5f shell has several states in r²SCAN, and a calculation can end in one that is up to 0.1 eV per atom above the lowest, with another gap and another ranking of the magnetic orders.", "The ground state's moments on uranium are the spins alone, without the orbital moments that spin–orbit coupling brings. The real moments on uranium, and their order, may be quite different, or they may vanish.", "r²SCAN puts the filled 5f levels of uranium too high and the empty ones too low, so the real gap may be much wider than r²SCAN's.", "The ground state's values with spin–orbit coupling are our DFT code's without it, plus the changes that VASP finds in r²SCAN, since our DFT code can't add it with our PAW files that hold 4f electrons in the core.", "r²SCAN+rVV10 can choose the wrong magnetic order, or give one to a crystal that really has none."], "caution": "The crystal's structure or ground state is in some doubt; see the notes after the results.", "values": {"band_gap_eV": 2.18, "gap_type": "indirect", "least_direct_gap_eV": 2.36, "band_gap_with_spin_orbit_eV": null}, "structure": {"cell": {"a": 7.16, "c": 18.008}, "sites": [["Pb", "3a", 0, 0, 0], ["Pb", "3a", 0, 0, 0.4965], ["Tb", "3a", 0, 0, 0.209], ["U", "3a", 0, 0, 0.7057], ["S", "9b", 0.0656, 0.3389, 0.7808], ["S", "9b", 0.0685, 0.7106, 0.2825]], "relaxed_in": "r²SCAN+rVV10", "starting_structure": "a calculated one from the Alexandria database"}, "ground_state": {"method": "r²SCAN+rVV10", "program": "our DFT code", "energy_above_hull_meV_per_atom": 50, "band_gap_eV": 1.38, "band_gap_with_spin_orbit_eV": 1.14, "magnetic_order_without_4f_moments": "antiferromagnetic"}, "notes_on_the_results": {"notes": ["HSE06 with spin–orbit coupling isn't set up here for magnets. The change that the coupling makes in VASP's r²SCAN would leave a gap of 1.93 eV, but what it does to this partly filled shell there needn't hold in HSE06.", "The remaining notes are on the crystal's structure and ground state.", "The spins lie 7.2 Å or more apart and hardly couple, so they would be paramagnetic at all but the lowest temperatures.", "The ground state's band edges weren't searched for again with spin–orbit coupling, so its gap with that may be too wide."]}, "run_times": {"this_property": ["Our DFT code, HSE06 single point with band energies (20 atoms, 16 k-points, bands at 2 k-points, spin-polarised): 4.2 min on 16 vCPUs (AMD EPYC).", "Our DFT code, HSE06 single point with band energies (20 atoms, 16 k-points, bands at 2 k-points, spin-polarised): 2.4 min on 32 vCPUs (AMD EPYC).", "Our DFT code, PBEsol+U single point, 2 runs (20 atoms, 4 k-points, spin-polarised): 7 to 9 s each on 4 vCPUs (AMD EPYC).", "Our DFT code, PBEsol+U search for the lowest filling of the orbitals (20 atoms, 4 k-points, spin-polarised, light settings): 7 s on 4 vCPUs (AMD EPYC).", "Together these used 2.4 vCPU-hours."]}}